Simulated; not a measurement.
{"formula": "Ba8CuAu3", "space_group": "R-3m", "property": "orbital make-up of the electronic states", "method": {"name": "r²SCAN+rVV10, with Löwdin's projections of the states", "program": "our DFT code", "known_error": "In our tests on 61 crystals, our DFT code and VASP agreed within 0.05 eV on a centre and 1 point on a share nine times in ten, but another choice of orbitals often changes a share by 10 to 60% of itself, and typically moves a centre by 0.1 eV, or by 0.3 for an early metal's d and 0.7 for a metal's p."}, "notes": ["Our DFT code projects the states on free atoms' orbitals, made orthogonal by Löwdin's method, and our own script averages over energy, so counts and shares are approximate.", "The values leave out spin–orbit coupling.", "The remaining notes are on the crystal's structure and ground state.", "r²SCAN+rVV10 can give a metal moments that are too large, or that the real one lacks, and can choose the wrong order."], "caution": "Some of these results are doubtful; see the notes after them.", "values": {"filled_shells": null, "shares_at_the_fermi_level_percent": null}, "structure": {"cell": {"a": 9.404, "c": 22.374}, "sites": [["Ba", "6c", 0, 0, 0.2528], ["Ba", "18h", 0.1656, 0.8344, 0.0788], ["Cu", "3a", 0, 0, 0], ["Au", "9e", 0.5, 0, 0]], "relaxed_in": "r²SCAN+rVV10", "starting_structure": "a calculated one from the Alexandria database"}, "ground_state": {"method": "r²SCAN+rVV10", "program": "our DFT code", "energy_above_hull_meV_per_atom": 38, "magnetic_order": "ferromagnetic", "kind_of_order_is_decided_in_this_method": false}, "notes_on_the_results": {"notes": ["A run for this analysis departs from the ground state's: a moment differs by 0.71 μB. So one of the two isn't converged, or they are in different states. For that reason its figures, which follow, don't count as the crystal's values. Filled states per atom, of the shells that this analysis covers, with their centre, and in brackets their mean energies around the 10% and the 90% mark: Ba 5p, 6.0 electrons at −14.55 eV (−14.72 to −14.43); Cu 3d, 9.9 electrons at −3.07 eV (−3.11 to −3.04); Au 5d, 9.8 electrons at −4.97 eV (−5.07 to −4.87). Energies are from the Fermi level, and states are counted down to −12 eV, or −17 for Ba 5p. A shell may have gaps between its marks, and a little weight in a distant band can pull either one far out.", "A run for this analysis departs from the ground state's: a moment differs by 0.71 μB. So one of the two isn't converged, or they are in different states. For that reason its figures, which follow, don't count as the crystal's values. States at the Fermi level, per eV and per atom of each element: Ba 5d 0.851, Cu 3d 0.019 and Au 5d 0.019. So the states there are 69% Ba 5d, 1% Au 5d and 30% in other orbitals. The d shell of Ba is wide enough to take in part of its neighbours' states, so its share can be too high. All the states, of both spins, per eV and atom: 0.821 at the Fermi level. Below it they average 0.853 over 0.3 eV and 0.631 over 1.5 eV, and above it 1.044 and 1.530. Within 1.5 eV of the Fermi level, and averaged over about 0.1 eV, that density is highest (2.44) at +1.00 eV, and stays above half of that from +0.38 to +1.28 eV. It is lowest (0.20) at the lower end of that range.", "The remaining notes are on the crystal's structure and ground state.", "The magnetic order is undecided, since no order with opposed spins was tried."]}, "run_times": {"this_property": ["Our DFT code, r²SCAN+rVV10 single point with density of states, 4 runs (12 atoms, 9×9×9 k-mesh for the density of states, spin-polarised): from 3.4 min (5×5×5 k-mesh) to 6.1 min (7×7×7 k-mesh) on 16 vCPUs (AMD EPYC), summing to 19 min.", "Of these, the runs added for the analysis of the shells (methods run: r²SCAN+rVV10) used 2.6 vCPU-hours.", "Of these, the runs added for the analysis of the Fermi level (methods run: r²SCAN+rVV10) used 2.5 vCPU-hours.", "A calculation may also rest on runs that weren't added for it."]}}